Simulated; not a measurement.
{"formula": "BaEuCl2F2", "space_group": "P4mm", "property": "band gap", "method": {"name": "HSE06, without phonons or spin–orbit coupling", "program": "our DFT code", "known_error": "In our tests on three rock-salt chalcogenides of divalent europium, HSE06's gap was 1 to 1.5 eV narrower than the measured one, and we have no test on its other compounds."}, "notes": ["The least direct gap is taken within one spin.", "With divalent europium this gap depends on the code: VASP's is usually about 0.3 eV narrower than our DFT code's.", "HSE06 with spin–orbit coupling isn't set up here for magnets.", "The remaining notes are on the crystal's structure and ground state.", "r²SCAN can make the volume of a compound of divalent Eu 5% too small.", "r²SCAN puts europium's filled 4f states too high, so the real gap may be much wider than r²SCAN's.", "r²SCAN can choose the wrong magnetic order, or give one to a crystal that really has none."], "caution": "The crystal's structure or ground state is in some doubt; see the notes after the results.", "values": {"band_gap_eV": 3.18, "gap_type": "indirect", "valence_top_at": "A", "conduction_bottom_at": "Γ", "least_direct_gap_eV": 3.22, "least_direct_gap_at": "Γ", "band_gap_with_spin_orbit_eV": null}, "structure": {"cell": {"a": 4.249, "c": 7.12}, "sites": [["Ba", "1a", 0, 0, 0], ["Eu", "1b", 0.5, 0.5, 0.4091], ["Cl", "1a", 0, 0, 0.5498], ["Cl", "1b", 0.5, 0.5, 0.8401], ["F", "2c", 0.5, 0, 0.2173]], "relaxed_in": "r²SCAN", "starting_structure": "a calculated one from the Open Quantum Materials Database"}, "ground_state": {"method": "r²SCAN", "program": "our DFT code", "energy_above_hull_meV_per_atom": 18, "band_gap_eV": 1.07, "magnetic_order": "ferromagnetic", "kind_of_order_is_decided_in_this_method": false}, "notes_on_the_results": {"notes": ["Both edges belong to the majority spin.", "The remaining notes are on the crystal's structure and ground state.", "The magnetic order is undecided, since the lowest states are too close to rank with confidence."]}, "run_times": {"this_property": ["Our DFT code, HSE06 single point with band energies (6 atoms, 75 k-points, bands at 5 k-points, spin-polarised): 19 s on 16 vCPUs (Intel Xeon)."]}}